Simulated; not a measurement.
{"formula": "La3IrAu2", "space_group": "C2/m", "property": "Mössbauer parameters", "of": {"nucleus": "193Ir"}, "method": {"name": "r²SCAN", "program": "dft", "known_error": "These runs use's own PAW data, which differ from the ground state's."}, "notes": ["Spin–orbit coupling is left out, which can move the gradients at and beside Ir and Au. In our tests it moved some heavy elements' by next to nothing, and Bi's in Bi₂Se₃ by over half."], "structure": {"cell": {"a": 7.486, "b": 12.859, "c": 7.542, "beta": 108.9}, "sites": [["La", "4i", 0.2831, 0, 0.7806], ["La", "8j", 0.2439, 0.3221, 0.7666], ["Ir", "4g", 0, 0.3309, 0], ["Au", "2a", 0, 0, 0], ["Au", "2d", 0, 0.5, 0.5], ["Au", "4h", 0, 0.1524, 0.5]], "relaxed_in": "r²SCAN", "starting_structure": "a calculated one from the Alexandria database"}, "values": {"sites": {"Ir": {"isomer_shift_mm_per_s": 3.66, "quadrupole_splitting_mm_per_s": -0.96, "Vzz_1e21_V_per_m2": -6.18, "asymmetry": 0.13, "Vzz_axis": "at 58° to its shortest bond (to La)"}}}, "ground_state": {"method": "r²SCAN", "program": "dft", "energy_above_hull_meV_per_atom": 33, "magnetic_order": "none"}, "notes_on_the_results": {"notes": ["The parameters are for atoms at rest. Velocities are for the γ ray of 73 keV. The splitting has the sign of eQVzz, for the ground level's tabulated quadrupole moment Q of +751 mb (Stone, IAEA, INDC(NDS)-0833, 2021).", "By Löwdin's projections in the DFT code, Ir's d orbitals hold 8.15 electrons, and dxy + dx²−y² − (dxz + dyz)/2 − dz² is −0.02, with z along the axis of Vzz. These counts move charge from anions to cations, so they compare only between sites with like neighbours, and to about 0.03 electron. A positive imbalance makes Vzz more positive, but uneven p orbitals, which aren't counted, often outweigh it.", "The isomer shift is against Ir metal, from the density at the nucleus by a straight line that is fitted to the measured shifts of 7 sites. So few sites make the known error itself unsure, and five of them are complex ions, which we calculated in salts of our own choice."]}, "run_times": {"this_property": ["r²SCAN single point with electric field gradients (12 atoms, 576 k-points): 51 s on 16 vCPUs (Intel Xeon).", "r²SCAN single point with electric field gradients on a coarser k-mesh as a check (12 atoms, 256 k-points): 60 s on 4 vCPUs (Intel Xeon).", "r²SCAN single point (12 atoms, 256 k-points): 26 s on 16 vCPUs (AMD EPYC).", "Together these used 25 vCPU-minutes."]}}